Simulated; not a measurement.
{"formula": "LaCeH2I4", "space_group": "P-6m2", "property": "effective masses", "method": {"name": "r²SCAN+rVV10 without spin–orbit coupling or phonons, as the bare bands' conductivity masses, averaged over each edge's carriers at 300 K", "program": "The DFT code and BoltzTraP2 26.3.1"}, "notes": ["A carrier's mass is the harmonic mean over directions.", "The distance to the next band is the least at one k-point, among the states within 0.1 eV of the edge.", "The masses are averaged over magnetic domains.", "A density-of-states mass is that of one band with both spins which would hold as many carriers.", "Spin–orbit coupling on its heavy atoms can change the masses markedly.", "The moments are held in their order, which a real crystal may have lost at 300 K. Another order, even of nearly the same energy, can halve or double a heavy mass.", "Values are capped at 50 mₑ. A heavier mass is only rough, and the interpolation's noise can make it far too light.", "Coordinates of k are in the reciprocal axes of the conventional cell.", "The remaining notes are on the crystal's structure and ground state.", "r²SCAN leaves the 4f electron of trivalent Ce at the Fermi level, which can make an insulator a metal. A partly filled 4f shell has several states in r²SCAN, and a calculation can end in one that is up to 0.1 eV per atom above the lowest.", "The ground state leaves out spin–orbit coupling, which may narrow its gap.", "r²SCAN+rVV10 can choose the wrong magnetic order, or give one to a crystal that really has none."], "caution": "Some of these results are doubtful; see the notes after them.", "values": {"electron_mass_mₑ": "over 50", "electron_masses_by_direction_mₑ": {"in the ab plane": 43, "along c": "over 50"}, "electron_density_of_states_mass_mₑ": 19, "effective_density_of_conduction_states_at_300_K_per_cm3": 2.1e+21, "conduction_bottom_at": "near k = (0.18, 0.17, 0.06)", "distance_to_the_next_conduction_band_of_its_spin_eV": 0.01, "distance_to_the_conduction_bottom_of_the_other_spin_eV": 0.71, "hole_mass_mₑ": 16, "hole_masses_by_direction_mₑ": {"in the ab plane": 11, "along c": "over 50"}, "hole_density_of_states_mass_mₑ": 4.7, "effective_density_of_valence_states_at_300_K_per_cm3": 2.6e+20, "valence_top_at": "A", "distance_to_the_next_valence_band_of_its_spin_eV": 1.66, "distance_to_the_valence_top_of_the_other_spin_eV": 1.61}, "structure": {"cell": {"a": 4.19, "c": 15.526}, "sites": [["La", "1a", 0, 0, 0], ["Ce", "1b", 0, 0, 0.5], ["H", "1c", "1/3", "2/3", 0], ["H", "1f", "2/3", "1/3", 0.5], ["I", "2h", "1/3", "2/3", 0.3611], ["I", "2i", "2/3", "1/3", 0.1411]], "relaxed_in": "r²SCAN+rVV10", "starting_structure": "a calculated one from the Open Quantum Materials Database"}, "ground_state": {"method": "r²SCAN+rVV10", "program": "dft", "energy_above_hull_meV_per_atom": 4, "magnetic_order": "ferromagnetic", "kind_of_order_is_decided_in_this_method": false}, "notes_on_the_results": {"notes": ["Electrons, whose edge lies at a point near k = (0.18, 0.17, 0.06): 43.3 mₑ in the ab plane and 3900 along c, with a harmonic mean of 65. Their density-of-states mass, that of one band with both spins which would hold as many carriers as all their valleys do, is 19.1 mₑ. At the edge's own wavevector, the next band of its spin lies 0.12 eV higher. Among the states within 0.1 eV of the edge, that vertical distance falls to about 0.01 eV. The other spin's edge lies about 0.71 eV higher.", "Holes, whose edge lies at A: 10.8 mₑ in the ab plane and 1100 along c, with a harmonic mean of 16.1. Their density-of-states mass, that of one band with both spins which would hold as many carriers as all their valleys do, is 4.71 mₑ. At the edge's own wavevector, the next band of its spin lies 1.78 eV lower. Among the states within 0.1 eV of the edge, that vertical distance falls to about 1.66 eV. The other spin's edge lies about 1.61 eV lower.", "HSE06 puts the conduction bottom at Γ, so the electrons' masses may differ from these.", "HSE06 puts the valence top at M, so the holes' masses may differ from these.", "The gap of these bands, 0.82 eV, is well under HSE06's, 3.54, so their edges may be other states than the real ones, or have other shapes.", "The conduction band may be cerium's 4f, which r²SCAN misplaces.", "The remaining notes are on the crystal's structure and ground state.", "A distortion to a lower symmetry shifts atoms by up to 0.01 Å, which is averaged out in the structure that is given.", "Beside the open 4f shell of trivalent Ce, the gap in r²SCAN+rVV10 usually opens at the 4f levels, and one of this size was typically a third of HSE06's in our tests."], "on_the_method": {"known_error": "We have no test on magnets or on bands as narrow as its electrons' and holes', whose masses depend strongly on the functional, and whose real carriers often hop as small polarons."}}, "run_times": {"this_property": ["r²SCAN+rVV10 single point with band energies, 4 runs (8 atoms, 168 k-points, spin-polarised): from 77 s (bands at 62 k-points) to 2.7 min (bands at 50 k-points) on 16 vCPUs, summing to 8.4 min.", "r²SCAN+rVV10 single point with band energies (8 atoms, 168 k-points, bands at 1 k-point, spin-polarised): 5.7 min on 4 vCPUs (Intel Xeon).", "BoltzTraP2, band interpolation and Boltzmann transport (8 atoms, 4 bands, 72 irreducible k-points): 4 s on 4 vCPUs (AMD EPYC).", "Together these used 2.6 vCPU-hours."]}}